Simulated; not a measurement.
{"film": "amorphous Ga–Zn oxide (Ga:Zn = 1:2)", "defect": "one added H", "method": "Plane-wave PAW DFT in VASP 6.6.1, with the potentials In_d, Ga_d_GW, Zn, O and H, at 450 eV, in a periodic amorphous cell of about 72 metal atoms, made self-consistent at the one k-point (¼, ¼, ¼). Each run begins with a rough one in PBEsol, which in a charged cell gives a BRMIX warning, as it starts from neutral atoms. Every run is a single point at a structure that r²SCAN relaxed in our DFT code, in a cell that a learned potential had quenched. A defect's structure is a minimum from a search about one site. It needn't be the lowest there, nor its charge the stable one. The cell has one defect for about 100 O, and a uniform background cancels any charge. Its O are matched to the perfect film's by the least movement, which also names any vacant site, and a distance from the defect is from the nearest of that site and its H. r²SCAN and LAK are meta-GGAs, and HSE06 is a screened hybrid. A quadrupole coupling, as NMR sees it, is C_Q = eQV_zz/h, where V_zz is the largest principal value in size of the electric field gradient at the nucleus, with the atoms at rest and no spin. η is that tensor's asymmetry, from 0 to 1, and near 1 the sign of C_Q means little. Q is 2.85783 for ²H, −25.58 for ¹⁷O, 772 for ¹¹⁵In, 107 for ⁷¹Ga and 122 for ⁶⁷Zn, in mb (Pyykkö, Mol. Phys. 116, 1328, 2018), the last good to 8%. The cores are frozen, so their polarisation is left out. The atoms described are any H, any hydroxyl's O, the nearest metal to any H on metal and, where electrons are trapped, the nearby metal or pair of metals whose spheres gain most s electrons in r²SCAN. Beside an H, those must also match the metals that hold the electrons in our DFT code. If that leaves no O or no metal, the most changed one is added, which is that within 4 Å whose 1s level the defect moves most, up or down. In, Ga and Zn count as bonded to O within 2.65, 2.35 and 2.5 Å, and to H within 2.45, 2.2 and 2.25, and H to O within 1.3. Sites with no such form, which can be most of them, give no value. Two sites that lead to one form count once, and a quantity is over those that have it in all its methods.", "film's_making": "The film is modelled by 7 cubic, periodic and stoichiometric cells of 156 atoms, with no surface and no hydrogen of their own. A learned potential cooled each from a melt, at 30 K/ps from 1,900 to 700 K, at no pressure. Most compositions were cooled more slowly, but those like this one then tend to crystallise. 1 more of this film's cells was dropped for beginning to crystallise. r²SCAN relaxed the cells to zero pressure, though a cube keeps a shear stress of about 1 GPa, and aged them: it put a vacancy (neutral, and +2) or a proton at each O, or a hydride beside each metal atom, relaxed, undid that and relaxed again, and kept any form that was over 0.04 eV lower with no O–O or metal–metal bond. A wider search can still find lower ones. A sputtered or ALD film isn't made so, and its structure may differ.", "known_errors": "Against PySCF's r²SCAN with all electrons in 11 small molecules, the gradients at In, Ga and Zn were on average 10 to 12% too small with the usual potentials, and 2 to 4% with semicore ones, which free the next s and p shells. With either they were about 4% too small at O, and 3% too large at H. In four cells of amorphous InGaZnO₄, semicore potentials raised In's by 10%, Ga's by 9% and Zn's by 4%. No value here is corrected for that. In five defects' cells with the usual potentials, a cutoff of 600 eV or four k-points moved an element's in r²SCAN by under 1% on average. No larger cell was tried, and no second code has repeated a film.", "lab_check": "Against seven measured couplings of Zn, Ga and O in crystalline oxides and hydroxides, r²SCAN's median miss was 20%, which misses our bar of 15%, LAK's 20% and HSE06's 18%. r²SCAN's were 20 to 26% too small at three Ga, 43% at the one Zn, and up to 17% too large at three O. With semicore potentials, which we tried afterwards, its median miss was 18%. We found none at In or H, or in a film.", "summary_of": "Quadrupole couplings", "density_g/cm³": 5.14, "cells": 7, "the size of ²H's C_Q at a hydroxyl's H at charge +1, in MHz": {"values": 27, "how_many_of_those_are_of_a_form_that": {"leaves a lasting rearrangement of the film": 14, "lies over another that a wider search found at its site": 1}, "mean": {"r²SCAN": 0.236, "LAK": 0.235, "HSE06": 0.237}, "standard_deviation": {"r²SCAN": 0.045, "LAK": 0.047, "HSE06": 0.046}, "least": {"r²SCAN": 0.121, "LAK": 0.117, "HSE06": 0.12}, "most": {"r²SCAN": 0.293, "LAK": 0.294, "HSE06": 0.295}, "mean_by_the_atom's_neighbours,_or_for_a_hydroxyl's_H_by_its_O's": {"GaZn (7 values)": {"r²SCAN": 0.213, "LAK": 0.211, "HSE06": 0.213}, "GaZn2 (6 values)": {"r²SCAN": 0.208, "LAK": 0.206, "HSE06": 0.208}, "Zn2 (3 values)": {"r²SCAN": 0.259, "LAK": 0.259, "HSE06": 0.26}, "Zn3 (9 values)": {"r²SCAN": 0.259, "LAK": 0.259, "HSE06": 0.26}}}, "the size of ²H's C_Q at a hydroxyl's H at charge −1 (with two electrons trapped on metals), in MHz": {"values": 32, "how_many_of_those_are_of_a_form_that": {"is of a sort that in HSE06 is almost never as stable as charge +1, except in Ga-rich films with no In": 32, "leaves a lasting rearrangement of the film": 17, "lies over another that a wider search found at its site": 10, "is shallow in r²SCAN, and may ionise in a larger cell": 7, "relaxes to another structure in HSE06": 1}, "mean": {"r²SCAN": 0.239, "LAK": 0.238, "HSE06": 0.24}, "standard_deviation": {"r²SCAN": 0.057, "LAK": 0.059, "HSE06": 0.058}, "least": {"r²SCAN": 0.119, "LAK": 0.112, "HSE06": 0.118}, "most": {"r²SCAN": 0.302, "LAK": 0.303, "HSE06": 0.306}, "mean_by_the_atom's_neighbours,_or_for_a_hydroxyl's_H_by_its_O's": {"Ga2 (3 values)": {"r²SCAN": 0.216, "LAK": 0.214, "HSE06": 0.217}, "GaZn (5 values)": {"r²SCAN": 0.256, "LAK": 0.255, "HSE06": 0.257}, "GaZn2 (10 values)": {"r²SCAN": 0.218, "LAK": 0.216, "HSE06": 0.218}, "Zn2 (6 values)": {"r²SCAN": 0.272, "LAK": 0.272, "HSE06": 0.274}, "Zn3 (8 values)": {"r²SCAN": 0.24, "LAK": 0.238, "HSE06": 0.241}}}, "the size of ²H's C_Q at an H on metal at charge −1, in MHz": {"values": 29, "how_many_of_those_are_of_a_form_that": {"is of a sort that usually isn't the lowest at this charge": 29, "leaves a lasting rearrangement of the film": 13, "lies over another that a wider search found at its site": 1}, "mean": {"r²SCAN": 0.064, "LAK": 0.066, "HSE06": 0.066}, "standard_deviation": {"r²SCAN": 0.013, "LAK": 0.013, "HSE06": 0.013}, "least": {"r²SCAN": 0.039, "LAK": 0.039, "HSE06": 0.041}, "most": {"r²SCAN": 0.083, "LAK": 0.085, "HSE06": 0.085}, "mean_by_the_atom's_neighbours,_or_for_a_hydroxyl's_H_by_its_O's": {"Ga (3 values)": {"r²SCAN": 0.077, "LAK": 0.081, "HSE06": 0.077}, "GaZn (7 values)": {"r²SCAN": 0.069, "LAK": 0.072, "HSE06": 0.071}, "Zn2 (16 values)": {"r²SCAN": 0.062, "LAK": 0.064, "HSE06": 0.064}}}, "the size of ¹⁷O's C_Q at a hydroxyl's O at charge +1, in MHz": {"values": 27, "how_many_of_those_are_of_a_form_that": {"leaves a lasting rearrangement of the film": 14, "lies over another that a wider search found at its site": 1}, "mean": {"r²SCAN": 5.73, "LAK": 5.86, "HSE06": 5.82}, "standard_deviation": {"r²SCAN": 0.88, "LAK": 0.82, "HSE06": 0.89}, "least": {"r²SCAN": 4.13, "LAK": 4.25, "HSE06": 4.25}, "most": {"r²SCAN": 7.26, "LAK": 7.15, "HSE06": 7.44}, "mean_by_the_atom's_neighbours,_or_for_a_hydroxyl's_H_by_its_O's": {"GaZn (7 values)": {"r²SCAN": 6.2, "LAK": 6.09, "HSE06": 6.34}, "GaZn2 (6 values)": {"r²SCAN": 5.07, "LAK": 5.22, "HSE06": 5.16}, "Zn2 (3 values)": {"r²SCAN": 6.58, "LAK": 6.55, "HSE06": 6.73}, "Zn3 (9 values)": {"r²SCAN": 5.4, "LAK": 5.74, "HSE06": 5.45}}}, "the size of ¹⁷O's C_Q at a hydroxyl's O at charge −1 (with two electrons trapped on metals), in MHz": {"values": 32, "how_many_of_those_are_of_a_form_that": {"is of a sort that in HSE06 is almost never as stable as charge +1, except in Ga-rich films with no In": 32, "leaves a lasting rearrangement of the film": 17, "lies over another that a wider search found at its site": 10, "is shallow in r²SCAN, and may ionise in a larger cell": 7, "relaxes to another structure in HSE06": 1}, "mean": {"r²SCAN": 5.71, "LAK": 5.83, "HSE06": 5.79}, "standard_deviation": {"r²SCAN": 1.24, "LAK": 1.26, "HSE06": 1.25}, "least": {"r²SCAN": 2.73, "LAK": 2.68, "HSE06": 2.83}, "most": {"LAK": 7.16}, "mean_by_the_atom's_neighbours,_or_for_a_hydroxyl's_H_by_its_O's": {"Ga2 (3 values)": {"r²SCAN": 6.44, "LAK": 6.24, "HSE06": 6.61}, "GaZn (5 values)": {"r²SCAN": 6.27, "LAK": 6.39, "HSE06": 6.35}, "GaZn2 (10 values)": {"r²SCAN": 4.92, "LAK": 5.09, "HSE06": 4.97}, "Zn2 (6 values)": {"r²SCAN": 6.41, "LAK": 6.46, "HSE06": 6.52}, "Zn3 (8 values)": {"r²SCAN": 5.54, "LAK": 5.78, "HSE06": 5.6}}}, "the size of ¹⁷O's C_Q at the most changed O within 4 Å at charge −1, in MHz": {"values": 29, "how_many_of_those_are_of_a_form_that": {"is of a sort that usually isn't the lowest at this charge": 29, "leaves a lasting rearrangement of the film": 13, "lies over another that a wider search found at its site": 1}, "mean": {"r²SCAN": 4.05, "LAK": 3.85, "HSE06": 4.17}, "standard_deviation": {"r²SCAN": 1.54, "LAK": 1.45, "HSE06": 1.57}, "least": {"r²SCAN": 1.36, "LAK": 1.23, "HSE06": 1.43}, "most": {"r²SCAN": 6.37, "LAK": 6.06, "HSE06": 6.52}, "mean_by_the_atom's_neighbours,_or_for_a_hydroxyl's_H_by_its_O's": {"Ga2Zn (6 values)": {"r²SCAN": 5.3, "LAK": 5.0, "HSE06": 5.45}, "GaZn2 (8 values)": {"r²SCAN": 5.28, "LAK": 5.03, "HSE06": 5.41}, "GaZn3 (6 values)": {"r²SCAN": 2.93, "LAK": 2.83, "HSE06": 3.02}, "Zn4 (5 values)": {"r²SCAN": 2.73, "LAK": 2.6, "HSE06": 2.82}}}, "the size of ⁶⁷Zn's C_Q at a metal with a share of the trapped electrons at charge −1 (with two electrons trapped on metals), in MHz": {"values": 38, "how_many_of_those_are_of_a_form_that": {"is of a sort that in HSE06 is almost never as stable as charge +1, except in Ga-rich films with no In": 38, "leaves a lasting rearrangement of the film": 22, "lies over another that a wider search found at its site": 12, "is shallow in r²SCAN, and may ionise in a larger cell": 8}, "mean": {"r²SCAN": 25.8, "LAK": 26.5, "HSE06": 27.1}, "standard_deviation": {"r²SCAN": 9.0, "LAK": 9.0, "HSE06": 9.0}, "most": {"r²SCAN": 47.6, "LAK": 48.4, "HSE06": 49.1}, "mean_by_the_atom's_neighbours,_or_for_a_hydroxyl's_H_by_its_O's": {"2 O (7 values)": {"r²SCAN": 41.5, "LAK": 42.1, "HSE06": 42.7}, "3 O (30 values)": {"r²SCAN": 22.5, "LAK": 23.2, "HSE06": 23.8}}}, "the size of ⁶⁷Zn's C_Q at the most changed metal within 4 Å at charge +1, in MHz": {"values": 17, "how_many_of_those_are_of_a_form_that": {"leaves a lasting rearrangement of the film": 8}, "mean": {"r²SCAN": 25.0, "LAK": 25.4, "HSE06": 25.7}, "standard_deviation": {"r²SCAN": 9.9, "LAK": 10.0, "HSE06": 10.1}, "most": {"r²SCAN": 50.1, "LAK": 50.7, "HSE06": 50.9}}, "the size of ⁶⁷Zn's C_Q at the nearest metal to an H on metal at charge −1, in MHz": {"values": 22, "how_many_of_those_are_of_a_form_that": {"is of a sort that usually isn't the lowest at this charge": 22, "leaves a lasting rearrangement of the film": 10, "lies over another that a wider search found at its site": 1}, "mean": {"r²SCAN": 21.2, "LAK": 21.5, "HSE06": 21.9}, "standard_deviation": {"r²SCAN": 6.8, "LAK": 6.8, "HSE06": 7.1}, "least": {"r²SCAN": 10.5, "LAK": 10.6, "HSE06": 11.0}, "most": {"r²SCAN": 36.7, "LAK": 36.5, "HSE06": 38.7}, "mean_by_the_atom's_neighbours,_or_for_a_hydroxyl's_H_by_its_O's": {"3 O and 1 H (19 values)": {"r²SCAN": 21.3, "LAK": 21.6, "HSE06": 22.0}, "4 O and 1 H (3 values)": {"r²SCAN": 20.2, "LAK": 20.8, "HSE06": 21.0}}}, "the size of ⁷¹Ga's C_Q at a metal with a share of the trapped electrons at charge −1 (with two electrons trapped on metals), in MHz": {"values": 18, "how_many_of_those_are_of_a_form_that": {"is of a sort that in HSE06 is almost never as stable as charge +1, except in Ga-rich films with no In": 18, "leaves a lasting rearrangement of the film": 11, "is shallow in r²SCAN, and may ionise in a larger cell": 3, "lies over another that a wider search found at its site": 4, "relaxes to another structure in HSE06": 2}, "mean": {"r²SCAN": 21.3, "LAK": 22.5, "HSE06": 22.7}, "standard_deviation": {"r²SCAN": 4.9, "LAK": 4.9, "HSE06": 4.9}, "least": {"r²SCAN": 12.2, "LAK": 13.4, "HSE06": 13.1}, "most": {"r²SCAN": 31.1, "LAK": 32.5, "HSE06": 32.6}}, "the size of ⁷¹Ga's C_Q at the most changed metal within 4 Å at charge +1, in MHz": {"values": 10, "how_many_of_those_are_of_a_form_that": {"leaves a lasting rearrangement of the film": 6, "lies over another that a wider search found at its site": 1}, "mean": {"r²SCAN": 16.1, "LAK": 16.2, "HSE06": 16.7}, "standard_deviation": {"r²SCAN": 8.4, "LAK": 8.4, "HSE06": 8.5}, "least": {"r²SCAN": 9.1, "LAK": 9.2, "HSE06": 9.8}, "most": {"r²SCAN": 36.9, "LAK": 37.0, "HSE06": 37.8}}, "the size of ⁷¹Ga's C_Q at the nearest metal to an H on metal at charge −1, in MHz": {"values": 7, "how_many_of_those_are_of_a_form_that": {"is of a sort that usually isn't the lowest at this charge": 7, "leaves a lasting rearrangement of the film": 3}, "mean": {"r²SCAN": 22.1, "LAK": 22.2, "HSE06": 22.8}, "standard_deviation": {"r²SCAN": 10.1, "LAK": 10.2, "HSE06": 10.4}, "least": {"r²SCAN": 7.1, "LAK": 7.3, "HSE06": 7.2}, "most": {"r²SCAN": 32.2, "LAK": 32.8, "HSE06": 33.3}}}